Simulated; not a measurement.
{"formula": "HfPd3Pt4", "space_group": "Immm", "property": "electric field gradients and quadrupole couplings", "method": {"name": "r²SCAN", "program": "our DFT code", "known_error": "These runs use's own PAW data, which differ from the ground state's."}, "notes": ["The gradients are for atoms at rest. Vzz is the tensor's principal value of largest size. A coupling is the size of eQVzz/h, for the isotope's tabulated quadrupole moment Q (Stone, IAEA, INDC(NDS)-0833, 2021). A site's number counts its element's sites in the structure's order.", "Spin–orbit coupling is left out, which can move the gradients at and beside Hf and Pt. In our tests it moved some heavy elements' by next to nothing, and Bi's in Bi₂Se₃ by over half."], "caution": "Some of these results are doubtful; see the notes after them.", "structure": {"cell": {"a": 3.925, "b": 3.958, "c": 16.009}, "sites": [["Hf", "2a", 0, 0, 0], ["Pd", "2c", 0.5, 0.5, 0], ["Pd", "4j", 0.5, 0, 0.1235], ["Pt", "4i", 0, 0, 0.2538], ["Pt", "4j", 0.5, 0, 0.3773]], "relaxed_in": "r²SCAN", "starting_structure": "a calculated one from the Alexandria database"}, "values": {"sites": {"Hf": {"Vzz_1e21_V_per_m2": 8.05, "asymmetry": 0.39, "isotope": "177Hf", "quadrupole_coupling_size_MHz": 656, "highest_NQR_line_MHz": 138}, "Pd1": {"Vzz_1e21_V_per_m2": -7.31, "asymmetry": 0.02, "isotope": "105Pd", "quadrupole_coupling_size_MHz": 117, "highest_NQR_line_MHz": 35.0}, "Pd2": {"Vzz_1e21_V_per_m2": -3.91, "asymmetry": 0.04, "isotope": "105Pd", "quadrupole_coupling_size_MHz": 62.3, "highest_NQR_line_MHz": 18.7}, "Pt1": {"Vzz_1e21_V_per_m2": 0.96, "asymmetry": 0.28, "Vzz_axis": "along a"}, "Pt2": {"Vzz_1e21_V_per_m2": -5.31, "asymmetry": 0.48, "Vzz_axis": "along a"}}}, "ground_state": {"method": "r²SCAN", "program": "our DFT code", "energy_above_hull_meV_per_atom": 51, "magnetic_order": "none"}, "notes_on_the_results": {"notes": ["By Löwdin's projections in our DFT code, Pt1's d orbitals hold 9.02 electrons, and dxy + dx²−y² − (dxz + dyz)/2 − dz² is +0.06, with z along the axis of Vzz; Pt2's d orbitals hold 8.99 electrons, and dxy + dx²−y² − (dxz + dyz)/2 − dz² is 0.00, with z along the axis of Vzz. These counts move charge from anions to cations, so they compare only between sites with like neighbours, and to about 0.03 electron. A positive imbalance makes Vzz more positive, but uneven p orbitals, which aren't counted, often outweigh it.", "The gradient at Pd1, Pd2, Pt1 and Pt2 is what is left of large parts that cancel. In our repeats of gradients over 0.3 × 10²¹ V/m² that passed our other checks, our DFT code's and VASP's sizes differed by over a quarter at 3 of 36 sites of Pd.", "At Hf, Pd1 and Pd2, a coarser mesh of k-points may change the gradient by up to a quarter, or by 0.04 × 10²¹ V/m² where it is small.", "We haven't compared a gradient at Pt1 and Pt2 with measurement, so the known error doesn't cover it."]}, "run_times": {"this_property": ["Our DFT code, r²SCAN single point with electric field gradients (8 atoms, 3,087 k-points): 2.4 min on 4 vCPUs (Intel Xeon).", "Our DFT code, r²SCAN single point with electric field gradients on a coarser k-mesh as a check (8 atoms, 1,600 k-points): 2.2 min on 4 vCPUs (Intel Xeon).", "Our DFT code, r²SCAN single point (8 atoms, 800 k-points): 87 s on 4 vCPUs (Intel Xeon).", "Together these used 24 vCPU-minutes."]}}